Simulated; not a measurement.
{"series": "The ions of Si(NMe2)₂₋ₙ(OMe)ₙ, in the gas", "what_changes": "the number of NMe2 ligands that OMe replaces, n", "about": "These values are gathered from the members' own records, and the series may have further members that aren't given here. A pair of members is compared in the methods that have both. The methods disagree on it if two put it in opposite orders, each by more than any stated margin, and it's otherwise too close to tell if one is within that margin. Signs are counted likewise. A percentage is null where the mean size is within the margin. Agreement between methods doesn't show that they're right.", "quantities": [{"quantity": "the vertical ionisation energy, in eV", "methods_and_checks": ["Single points in PySCF, in a triple-zeta basis with diffuse functions (quadruple zeta for CCSD(T)), on ωB97X-D3(BJ) structures, with a shared spin–orbit shift and, unless the value is vertical, zero-point energy. A member may never have been made. The check that follows covers only the members that are marked as within it. On 58 measured vertical ionisation energies of main-group molecules (all closed-shell, and mostly halides, hydrides and organics), ωB97M-V is off by a mean of 0.14 eV (1.3%), which passes the limit of 3% that was set beforehand, as do its trends."], "members": [{"member": "Si(NMe2)2", "ωB97M-V": 7.79, "PBE0-D3(BJ)": 7.54, "r²SCAN-D4": 7.37, "B2GP-PLYP-D3(BJ)": 7.69, "CCSD(T)": 7.81}, {"member": "Si(NMe2)(OMe)", "ωB97M-V": 8.66, "PBE0-D3(BJ)": 8.44, "r²SCAN-D4": 8.3, "B2GP-PLYP-D3(BJ)": 8.49, "CCSD(T)": 8.63}, {"member": "Si(OMe)2", "ωB97M-V": 9.24, "PBE0-D3(BJ)": 9.05, "r²SCAN-D4": 8.9, "B2GP-PLYP-D3(BJ)": 9.09, "CCSD(T)": 9.25}], "agreement": {"margin": 0.05, "all methods": {"on_each_member's_sign": {"agree": 3, "disagree": 0}, "on_each_pair's_order": {"agree": 3, "disagree": 0}}, "PBE0-D3(BJ) against ωB97M-V": {"on_each_member's_sign": {"agree": 3, "disagree": 0}, "on_each_pair's_order": {"agree": 3, "disagree": 0}, "mean_difference": -0.22, "mean_absolute_difference_as_percent_of_the_mean_size": 2.6, "mean_absolute_difference_in_changes_between_members_as_percent_of_their_mean_size": 4.1}, "r²SCAN-D4 against ωB97M-V": {"on_each_member's_sign": {"agree": 3, "disagree": 0}, "on_each_pair's_order": {"agree": 3, "disagree": 0}, "mean_difference": -0.373, "mean_absolute_difference_as_percent_of_the_mean_size": 4.4, "mean_absolute_difference_in_changes_between_members_as_percent_of_their_mean_size": 5.5}, "B2GP-PLYP-D3(BJ) against ωB97M-V": {"on_each_member's_sign": {"agree": 3, "disagree": 0}, "on_each_pair's_order": {"agree": 3, "disagree": 0}, "mean_difference": -0.14, "mean_absolute_difference_as_percent_of_the_mean_size": 1.6, "mean_absolute_difference_in_changes_between_members_as_percent_of_their_mean_size": 4.8}, "CCSD(T) against ωB97M-V": {"on_each_member's_sign": {"agree": 3, "disagree": 0}, "on_each_pair's_order": {"agree": 3, "disagree": 0}, "mean_difference": 0.0, "mean_absolute_difference_as_percent_of_the_mean_size": 0.2, "mean_absolute_difference_in_changes_between_members_as_percent_of_their_mean_size": 3.4}}}, {"quantity": "the adiabatic ionisation energy, in eV", "methods_and_checks": ["Single points in PySCF, in a triple-zeta basis with diffuse functions (quadruple zeta for CCSD(T)), on ωB97X-D3(BJ) structures, with a shared spin–orbit shift and, unless the value is vertical, zero-point energy. A member may never have been made. Each ion has the lowest form that any start reached. Other isomers weren't searched for, and may lie lower. The check that follows covers only the members that are marked as within it. On 34 measured adiabatic ionisation energies of main-group molecules (mostly small hydrides, halides and alkyls, and none of Ga, In, Sn or Zn), ωB97M-V is off by a mean of 0.16 eV (1.6%), which passes the limit of 3% that was set beforehand, as do its trends."], "members": [{"member": "Si(NMe2)2", "ωB97M-V": 7.56, "PBE0-D3(BJ)": 7.34, "r²SCAN-D4": 7.23, "B2GP-PLYP-D3(BJ)": 7.38, "CCSD(T)": 7.53}, {"member": "Si(NMe2)(OMe)", "ωB97M-V": 8.12, "PBE0-D3(BJ)": 7.91, "r²SCAN-D4": 7.79, "B2GP-PLYP-D3(BJ)": 7.93, "CCSD(T)": 8.08}, {"member": "Si(OMe)2", "ωB97M-V": 8.6, "PBE0-D3(BJ)": 8.42, "r²SCAN-D4": 8.27, "B2GP-PLYP-D3(BJ)": 8.43, "CCSD(T)": 8.6}], "agreement": {"margin": 0.05, "all methods": {"on_each_member's_sign": {"agree": 3, "disagree": 0}, "on_each_pair's_order": {"agree": 3, "disagree": 0}}, "PBE0-D3(BJ) against ωB97M-V": {"on_each_member's_sign": {"agree": 3, "disagree": 0}, "on_each_pair's_order": {"agree": 3, "disagree": 0}, "mean_difference": -0.203, "mean_absolute_difference_as_percent_of_the_mean_size": 2.5, "mean_absolute_difference_in_changes_between_members_as_percent_of_their_mean_size": 3.8}, "r²SCAN-D4 against ωB97M-V": {"on_each_member's_sign": {"agree": 3, "disagree": 0}, "on_each_pair's_order": {"agree": 3, "disagree": 0}, "mean_difference": -0.33, "mean_absolute_difference_as_percent_of_the_mean_size": 4.1, "mean_absolute_difference_in_changes_between_members_as_percent_of_their_mean_size": 0.0}, "B2GP-PLYP-D3(BJ) against ωB97M-V": {"on_each_member's_sign": {"agree": 3, "disagree": 0}, "on_each_pair's_order": {"agree": 3, "disagree": 0}, "mean_difference": -0.18, "mean_absolute_difference_as_percent_of_the_mean_size": 2.2, "mean_absolute_difference_in_changes_between_members_as_percent_of_their_mean_size": 1.9}, "CCSD(T) against ωB97M-V": {"on_each_member's_sign": {"agree": 3, "disagree": 0}, "on_each_pair's_order": {"agree": 3, "disagree": 0}, "mean_difference": -0.0233, "mean_absolute_difference_as_percent_of_the_mean_size": 0.3, "mean_absolute_difference_in_changes_between_members_as_percent_of_their_mean_size": 3.8}}}, {"quantity": "the peak of the total cross section for ionisation by electrons, in Å²", "methods_and_checks": ["The binary-encounter-Bethe (BEB) model, on PySCF's Hartree–Fock orbitals with its threshold moved to DFT's ionisation energy, or on G₀W₀'s levels from ωB97X-D3(BJ). Both have core potentials beyond Ne. On 13 measured peak cross sections of main-group molecules (etchants, CO2 and halides of Si, Ga, Ge and Sn), BEB on Hartree–Fock's levels is off by a mean of 1.54 Å² (20.6%), and it misses the limits that were set beforehand (20% in values, 50% in their differences, and 85% of those with the right sign). On those 13, BEB on G₀W₀'s levels is off by 22.7%, and misses the limits too. On 7 more (alcohols, oxides of nitrogen and C2H2), which are too few to judge, the two are off by 12.5% and 20.6%, or 16.1% and 19.5% with a rough value for SiMe4."], "members": [{"member": "Si(NMe2)2", "BEB on Hartree–Fock's levels": 18.7, "BEB on G₀W₀'s levels": 20.9}, {"member": "Si(NMe2)(OMe)", "BEB on Hartree–Fock's levels": 15.0, "BEB on G₀W₀'s levels": 16.7}, {"member": "Si(OMe)2", "BEB on Hartree–Fock's levels": 11.3, "BEB on G₀W₀'s levels": 12.7}], "agreement": {"BEB on G₀W₀'s levels against BEB on Hartree–Fock's levels": {"on_each_member's_sign": {"agree": 3, "disagree": 0}, "on_each_pair's_order": {"agree": 3, "disagree": 0}, "mean_difference": 1.77, "mean_absolute_difference_as_percent_of_the_mean_size": 11.8, "mean_absolute_difference_in_changes_between_members_as_percent_of_their_mean_size": 10.8}}}, {"quantity": "the mean static electronic polarisability, in Å³", "methods_and_checks": ["ωB97M-V without its VV10 term, in PySCF, with all electrons in x2c-TZVPPall and diffuse functions. The polarisability is the electronic part alone, from the dipole in small static fields. The check that follows covers only the members that are marked as within it. On 16 measured polarisabilities (of hydrides, halides, three metallocenes and OsO4), ωB97M-V is off by a mean of 0.31 Å³ (3.6%), which passes the limit of 6% that was set beforehand, as do its trends."], "members": [{"member": "Si(NMe2)2", "ωB97M-V": 15.3}, {"member": "Si(NMe2)(OMe)", "ωB97M-V": 12.5}, {"member": "Si(OMe)2", "ωB97M-V": 9.55}]}]}